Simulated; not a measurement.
{"material": "amorphous MgSiO₃ on monolayer WSe₂", "family": "amorphous insulators on monolayer channels", "design": {"channel": "WSe2", "host": "Mg", "guest": "Si", "share": 0.5, "nitrogen": 0}, "what": "one cell of amorphous MgSiO₃", "formula": "Mg24O72Si24", "method": "Quenched from the melt with the learned potential PET-MAD, which also gave the vibrations, and relaxed with its cell in r²SCAN (our DFT code). The gap with vibrations is from one snapshot, so its difference from the gap at rest is noisy. A gap is at Γ. It passes over one filled level for every 20 anions, and up to as many empty ones that are spread over fewer than ten atoms. The optical permittivity is from r²SCAN in VASP.", "check_against_measurements": {"summary": "This method failed its check, against 20 barriers for holes by photoemission on MoS₂ and WS₂ of one or more layers. A change of insulator was 1.31 eV off (root mean square), where 0.5 was allowed and predicting no change gives 1.28. The values were 1.0 eV off, and the worst, one each of TiO₂ and ZnO, 2.5 eV. Three changes of channel on silica were 0.95 eV off, against 0.57. Six conduction edges by internal photoemission were from 0.4 eV too low to 1.4 eV too high. These figures are from before hydrogen was tethered to the anions in the melt. The channel's gap, which the barrier for electrons subtracts, is unchecked, as are the density, the permittivity and the bonds.", "properties": {}}, "caveats": ["By our own rule, a cell is partly crystallised if its cations' strongest Bragg peak is over half a perfect crystal's. Glassy ones have 0.15 to 0.4 of it, and some lie between.", "The hybrid's gaps of these glasses can miss those of real films by about 2 eV either way. Silica's is 9.9 eV against a measured 8.9 (Afanas'ev and Stesmans, 2000)."], "quench_ps": 13.8, "partly_crystallised": false, "density_g_cm3": 2.545, "optical_permittivity_zz": 2.374, "gap_ev": {"r2scan": 4.681, "hse06": 5.79, "dielectric_dependent_pbe0": 8.255, "dielectric_dependent_pbe0_with_vibrations": 7.88}, "cations": {"Mg": {"anions_around": 4.667, "median_bond_angstrom": 2.028}, "Si": {"anions_around": 4.0, "median_bond_angstrom": 1.628}}, "largest_force_left_ev_angstrom": 0.029, "structure_from_learned_potential": {"lattice_angstrom": [[11.652, 0.0, 0.0], [0.0, 11.652, 0.0], [0.0, 0.0, 11.652]], "sites_fractional": [["O", 0.9485, 0.2694, 0.7585], ["O", 0.85, 0.4067, 0.1138], ["O", 0.3292, 0.9628, 0.2633], ["O", 0.8974, 0.8298, 0.867], ["O", 0.0093, 0.3372, 0.9592], ["O", 0.5514, 0.0217, 0.238], ["O", 0.1809, 0.1112, 0.0781], ["Si", 0.1172, 0.7046, 0.1352], ["Si", 0.5644, 0.129, 0.7926], ["O", 0.095, 0.9447, 0.8858], ["O", 0.7091, 0.6528, 0.2065], ["O", 0.7735, 0.0286, 0.2629], ["O", 0.63, 0.4496, 0.623], ["O", 0.5604, 0.2569, 0.5185], ["Mg", 0.639, 0.2298, 0.0269], ["O", 0.3199, 0.6414, 0.3233], ["Si", 0.2482, 0.0802, 0.4908], ["Mg", 0.3217, 0.0502, 0.7254], ["Si", 0.1485, 0.5596, 0.7575], ["Si", 0.9904, 0.3834, 0.8265], ["O", 0.2223, 0.1718, 0.391], ["Si", 0.4271, 0.484, 0.0988], ["Si", 0.426, 0.3195, 0.9092], ["Mg", 0.1983, 0.3198, 0.4696], ["Si", 0.9704, 0.9399, 0.8223], ["Si", 0.9961, 0.6829, 0.6003], ["Mg", 0.351, 0.7344, 0.6733], ["O", 0.3807, 0.5711, 0.9978], ["O", 0.3865, 0.093, 0.5182], ["Mg", 0.5718, 0.9162, 0.9776], ["Mg", 0.3755, 0.4676, 0.6536], ["Mg", 0.8245, 0.1783, 0.8238], ["O", 0.3134, 0.048, 0.8965], ["O", 0.8949, 0.504, 0.3102], ["Si", 0.0129, 0.9068, 0.2374], ["Si", 0.4291, 0.9929, 0.1719], ["Mg", 0.2563, 0.8901, 0.8828], ["O", 0.5991, 0.7388, 0.987], ["O", 0.7417, 0.8328, 0.4645], ["O", 0.5418, 0.6598, 0.3584], ["Si", 0.9115, 0.2739, 0.4749], ["O", 0.9839, 0.5705, 0.5195], ["Mg", 0.9156, 0.1204, 0.2498], ["O", 0.7813, 0.2913, 0.9482], ["O", 0.4309, 0.521, 0.4921], ["Mg", 0.208, 0.0863, 0.2469], ["O", 0.5281, 0.2182, 0.9005], ["O", 0.1057, 0.4276, 0.7597], ["O", 0.0545, 0.0297, 0.2866], ["Si", 0.4186, 0.6416, 0.4278], ["Mg", 0.5624, 0.4211, 0.4698], ["O", 0.6436, 0.5479, 0.8295], ["Mg", 0.1431, 0.9158, 0.6195], ["Mg", 0.2836, 0.8374, 0.3704], ["O", 0.8392, 0.3961, 0.5012], ["O", 0.567, 0.0003, 0.8334], ["O", 0.8677, 0.7402, 0.6138], ["O", 0.9281, 0.1819, 0.0948], ["Si", 0.669, 0.0829, 0.1915], ["O", 0.0628, 0.788, 0.5434], ["O", 0.1193, 0.8114, 0.2274], ["Mg", 0.0175, 0.1607, 0.6421], ["Si", 0.2456, 0.5269, 0.2791], ["O", 0.3437, 0.3129, 0.571], ["O", 0.6551, 0.6828, 0.6353], ["O", 0.2104, 0.9505, 0.4654], ["O", 0.3092, 0.2611, 0.9563], ["Mg", 0.7079, 0.2808, 0.607], ["Mg", 0.0371, 0.0629, 0.0131], ["O", 0.9988, 0.6764, 0.0719], ["O", 0.0415, 0.6495, 0.7293], ["O", 0.1757, 0.5895, 0.8921], ["O", 0.6784, 0.053, 0.0502], ["O", 0.4419, 0.9013, 0.0728], ["Si", 0.6053, 0.5646, 0.6963], ["O", 0.9659, 0.9402, 0.1107], ["O", 0.7938, 0.6215, 0.0105], ["Mg", 0.7761, 0.3554, 0.2632], ["O", 0.4107, 0.3988, 0.8035], ["Si", 0.8969, 0.3019, 0.0361], ["O", 0.6441, 0.4542, 0.3236], ["O", 0.2785, 0.8874, 0.7116], ["Si", 0.2984, 0.1307, 0.0069], ["O", 0.5296, 0.5522, 0.1574], ["O", 0.6735, 0.2235, 0.1911], ["O", 0.7491, 0.836, 0.1129], ["Si", 0.7473, 0.7184, 0.5409], ["O", 0.7687, 0.607, 0.4609], ["Si", 0.8767, 0.5203, 0.4434], ["O", 0.0427, 0.278, 0.5169], ["O", 0.1995, 0.4495, 0.3764], ["Mg", 0.9324, 0.6687, 0.9071], ["O", 0.3953, 0.1179, 0.1096], ["Si", 0.6089, 0.5764, 0.2693], ["O", 0.2213, 0.7393, 0.0463], ["O", 0.3288, 0.454, 0.1887], ["O", 0.6813, 0.1826, 0.7421], ["O", 0.1475, 0.5857, 0.1995], ["O", 0.901, 0.0465, 0.8911], ["O", 0.9849, 0.9746, 0.6845], ["O", 0.3783, 0.7525, 0.4986], ["Mg", 0.7614, 0.4775, 0.9203], ["Mg", 0.5068, 0.6435, 0.8837], ["Si", 0.7058, 0.7121, 0.0708], ["Mg", 0.8946, 0.5656, 0.1553], ["O", 0.8866, 0.2527, 0.3408], ["Mg", 0.8275, 0.9459, 0.0161], ["O", 0.4856, 0.3793, 0.027], ["O", 0.1855, 0.1016, 0.6186], ["Si", 0.2807, 0.6577, 0.9511], ["O", 0.9074, 0.4947, 0.8434], ["O", 0.4576, 0.1576, 0.7032], ["O", 0.9228, 0.8522, 0.3277], ["Si", 0.4397, 0.2129, 0.57], ["Mg", 0.7588, 0.8608, 0.2903], ["O", 0.8487, 0.1848, 0.5614], ["O", 0.2505, 0.5844, 0.6718], ["Mg", 0.9141, 0.8742, 0.4971], ["O", 0.4727, 0.6093, 0.7141], ["O", 0.3516, 0.7397, 0.8669]]}, "structure_after_r2scan": {"lattice_angstrom": [[12.093, 0.221, 0.053], [0.221, 11.454, 0.135], [0.053, 0.135, 11.357]], "sites_fractional": [["O", 0.9658, 0.2609, 0.765], ["O", 0.8383, 0.404, 0.1039], ["O", 0.3292, 0.9677, 0.2725], ["O", 0.9238, 0.8182, 0.8345], ["O", 0.0046, 0.3219, 0.9707], ["O", 0.5404, 0.0548, 0.2578], ["O", 0.1748, 0.1095, 0.0766], ["Si", 0.1207, 0.7037, 0.1252], ["Si", 0.5548, 0.1172, 0.797], ["O", 0.0865, 0.9655, 0.8747], ["O", 0.7062, 0.6644, 0.2015], ["O", 0.7621, 0.0324, 0.2595], ["O", 0.622, 0.4379, 0.6163], ["O", 0.5455, 0.2493, 0.5108], ["Mg", 0.6353, 0.2446, 0.0197], ["O", 0.3185, 0.6523, 0.3275], ["Si", 0.2485, 0.0791, 0.4901], ["Mg", 0.3251, 0.0371, 0.7277], ["Si", 0.1593, 0.5485, 0.759], ["Si", 0.0003, 0.3751, 0.8334], ["O", 0.216, 0.175, 0.3898], ["Si", 0.4365, 0.4798, 0.11], ["Si", 0.4191, 0.3143, 0.912], ["Mg", 0.1862, 0.3222, 0.4719], ["Si", 0.9661, 0.9454, 0.8141], ["Si", 0.0012, 0.6801, 0.5984], ["Mg", 0.3519, 0.7296, 0.6763], ["O", 0.3806, 0.5738, 0.0164], ["O", 0.3821, 0.0859, 0.5132], ["Mg", 0.5816, 0.9152, 0.9931], ["Mg", 0.3807, 0.4635, 0.6486], ["Mg", 0.8245, 0.1791, 0.7862], ["O", 0.3071, 0.0344, 0.9008], ["O", 0.9062, 0.5006, 0.2969], ["Si", 0.0093, 0.9052, 0.238], ["Si", 0.4337, 0.9997, 0.1889], ["Mg", 0.2359, 0.885, 0.8849], ["O", 0.6054, 0.736, 0.9799], ["O", 0.7461, 0.8477, 0.4779], ["O", 0.5362, 0.6645, 0.3477], ["Si", 0.9002, 0.2827, 0.4936], ["O", 0.9963, 0.5779, 0.5031], ["Mg", 0.9037, 0.1186, 0.2644], ["O", 0.7806, 0.2898, 0.9324], ["O", 0.432, 0.5181, 0.4848], ["Mg", 0.1987, 0.0822, 0.2492], ["O", 0.5193, 0.2114, 0.9021], ["O", 0.1165, 0.4161, 0.7721], ["O", 0.0478, 0.0301, 0.2856], ["Si", 0.4221, 0.6454, 0.4252], ["Mg", 0.5569, 0.4145, 0.458], ["O", 0.6447, 0.5367, 0.8271], ["Mg", 0.1402, 0.9151, 0.6203], ["Mg", 0.2877, 0.836, 0.3747], ["O", 0.8513, 0.4173, 0.5063], ["O", 0.5536, 0.9861, 0.8396], ["O", 0.8729, 0.7301, 0.618], ["O", 0.904, 0.1675, 0.0957], ["Si", 0.6553, 0.101, 0.2008], ["O", 0.0592, 0.7934, 0.5483], ["O", 0.1121, 0.8055, 0.2244], ["Mg", 0.0402, 0.1589, 0.6527], ["Si", 0.2563, 0.5323, 0.2849], ["O", 0.3364, 0.3095, 0.5699], ["O", 0.6668, 0.6678, 0.6262], ["O", 0.2072, 0.9508, 0.4652], ["O", 0.3039, 0.2566, 0.9503], ["Mg", 0.6768, 0.2698, 0.6101], ["Mg", 0.034, 0.0653, 0.011], ["O", 0.0093, 0.6664, 0.0641], ["O", 0.0509, 0.6348, 0.7261], ["O", 0.1915, 0.5807, 0.8935], ["O", 0.6617, 0.0709, 0.0572], ["O", 0.4741, 0.894, 0.1118], ["Si", 0.6071, 0.5565, 0.6906], ["O", 0.9626, 0.9376, 0.108], ["O", 0.8039, 0.629, 0.0038], ["Mg", 0.7753, 0.3605, 0.2642], ["O", 0.4099, 0.4026, 0.8064], ["Si", 0.8837, 0.2925, 0.0294], ["O", 0.6552, 0.4641, 0.3304], ["O", 0.269, 0.8791, 0.7135], ["Si", 0.2912, 0.1247, 0.0068], ["O", 0.5476, 0.5392, 0.1486], ["O", 0.669, 0.2422, 0.194], ["O", 0.7459, 0.8498, 0.0957], ["Si", 0.7583, 0.721, 0.5409], ["O", 0.7892, 0.6294, 0.4381], ["Si", 0.8902, 0.5315, 0.4312], ["O", 0.0317, 0.2689, 0.5179], ["O", 0.1971, 0.4607, 0.3824], ["Mg", 0.9419, 0.6644, 0.896], ["O", 0.3859, 0.1128, 0.1081], ["Si", 0.6133, 0.5827, 0.2633], ["O", 0.2136, 0.7523, 0.0273], ["O", 0.3548, 0.453, 0.2176], ["O", 0.668, 0.167, 0.746], ["O", 0.1767, 0.5851, 0.1805], ["O", 0.8846, 0.043, 0.883], ["O", 0.9816, 0.989, 0.6708], ["O", 0.3854, 0.7556, 0.5021], ["Mg", 0.7701, 0.4814, 0.9164], ["Mg", 0.5119, 0.6443, 0.8822], ["Si", 0.7126, 0.7203, 0.0612], ["Mg", 0.903, 0.5581, 0.1384], ["O", 0.8671, 0.2483, 0.3604], ["Mg", 0.8176, 0.9938, 0.044], ["O", 0.477, 0.3684, 0.0329], ["O", 0.1941, 0.1019, 0.6236], ["Si", 0.2867, 0.6551, 0.9507], ["O", 0.9174, 0.4896, 0.8455], ["O", 0.4525, 0.148, 0.7023], ["O", 0.9201, 0.8588, 0.3334], ["Si", 0.4303, 0.206, 0.5662], ["Mg", 0.7611, 0.8609, 0.2959], ["O", 0.8301, 0.2089, 0.5912], ["O", 0.256, 0.5768, 0.6693], ["Mg", 0.9133, 0.8862, 0.5133], ["O", 0.4805, 0.6087, 0.7069], ["O", 0.359, 0.7329, 0.8642]]}, "run_times": ["r²SCAN and HSE06 on the channel in our DFT code, 2 runs (3 to 12 atoms): 24 to 45 s each on 16 vCPUs (AMD EPYC, Intel Xeon).", "melt, quench and vibrations of the glass with PET-MAD, 6 runs (120 atoms): 3,242 to 4,259 s each on 4 vCPUs (AMD EPYC).", "r²SCAN relaxation of the glass in our DFT code, 6 runs (120 atoms): 161 to 710 s each on 16 vCPUs (Intel Xeon).", "levels of the glass in our DFT code, once with HSE06 and twice with dielectric-dependent PBE0, 6 runs (120 atoms): 285 to 844 s each on 16 vCPUs (AMD EPYC, Intel Xeon).", "melt and quench of the film with PET-MAD, 16 runs (157 atoms): 1,236 to 3,500 s each on 4 vCPUs (AMD EPYC, Intel Xeon).", "relaxation of the sheet on the film with PET-MAD and D3, 16 runs (193 atoms): 312 to 792 s each on 4 vCPUs (AMD EPYC, Intel Xeon).", "r²SCAN+rVV10 relaxation of the stack in our DFT code, 16 runs (193 atoms): 72 to 167 s each on 16 vCPUs (AMD EPYC, Intel Xeon)."]}